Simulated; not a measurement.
{"material": "amorphous TiO₂ on GaN", "family": "amorphous insulators on GaN and silicon carbide", "design": {"channel": "GaN", "host": "Ti", "guest": null, "share": 0.4, "nitrogen": 0}, "what": "one periodic stack of amorphous TiO₂ and GaN(0001), with two interfaces", "formula": "Ga120Ti36H18N120O81", "method": "Quenched from the melt with the learned potential PET-MAD, and partly relaxed in r²SCAN with the channel's inner planes held. The barriers use this stack's line-up, HSE06 edges for the channel, and dielectric-dependent PBE0 edges for the vibrating glass. The channel is two mirrored halves, whose backs are capped with hydrogen and face each other across a gap.", "check_against_measurements": {"summary": "Barriers for holes were compared with 18 photoemission values from three groups, mostly of simple oxides on GaN. A change of insulator within one group's values was 0.63 eV off, against 1.03 eV for predicting no change, but among the metal oxides alone it was hardly better than predicting no change. Barriers for electrons failed the same check (1.6 eV off, no better than no change), and oxynitrides, the interface's own dipole and the other properties are unchecked.", "properties": {"barrier for holes": {"bar": "missed, with an error in a change of 0.63 eV, where 0.5 was allowed and predicting no change gives 1.03", "least_change_taken_as_resolved": "0.65 eV"}}, "failed": {"barrier for electrons": "an error in a change of 1.63 eV, against a bar of 0.50 and 1.60 for predicting no change"}}, "caveats": ["The hybrid's gaps of these glasses can miss those of real films by about 2 eV either way. Silica's is 9.9 eV against a measured 8.9 (Afanas'ev and Stesmans, 2000), and MgO's barriers on GaN are 2.3 eV for holes and 0.1 for electrons, against a measured 1.2 and 2.8 (Supardan and colleagues, 2019)."], "caution": "Some of these results are doubtful; see the notes after them.", "against_photoemission": "In this design's mean, the insulator's conduction edge over the channel's valence edge is 0.48 eV above one group's measured value, and the barrier for holes is 0.53 eV above one group's measured value.", "quench_ps": 13.8, "barriers_ev": {"electrons": 0.439, "holes": 1.069}, "r2scan_gap_at_one_k_point_ev": 2.207, "largest_force_left_ev_angstrom": 0.071, "structure_from_learned_potential": {"lattice_angstrom": [[9.567, 5.524, 0.0], [-9.567, 5.524, 0.0], [0.0, 0.0, 45.47]], "sites_fractional": [["Ga", 0.9941, 0.4998, 0.617], ["Ga", 0.1704, 0.8396, 0.6214], ["Ga", 0.9989, 0.002, 0.6148], ["Ga", 0.1678, 0.3365, 0.6145], ["Ga", 0.3325, 0.6665, 0.6155], ["Ga", 0.334, 0.1695, 0.6158], ["Ga", 0.4977, 0.4999, 0.6167], ["Ga", 0.6637, 0.8303, 0.6168], ["Ga", 0.5018, 0.9985, 0.6159], ["Ga", 0.662, 0.3313, 0.618], ["Ga", 0.8284, 0.664, 0.616], ["Ga", 0.8331, 0.1689, 0.6164], ["N", 0.1642, 0.67, 0.6049], ["N", 0.334, 0.001, 0.6038], ["N", 0.1673, 0.1683, 0.6013], ["N", 0.3339, 0.5022, 0.6015], ["N", 0.4992, 0.8315, 0.6015], ["N", 0.4995, 0.3346, 0.6025], ["N", 0.6645, 0.6661, 0.6021], ["N", 0.8293, 0.9993, 0.603], ["N", 0.6655, 0.168, 0.603], ["N", 0.8273, 0.4973, 0.6021], ["N", 0.0006, 0.8323, 0.6047], ["N", 0.0002, 0.3365, 0.6026], ["Ga", 0.1661, 0.6677, 0.5609], ["Ga", 0.333, 0.9996, 0.5605], ["Ga", 0.1674, 0.1673, 0.5592], ["Ga", 0.3341, 0.5006, 0.5593], ["Ga", 0.5002, 0.8329, 0.5594], ["Ga", 0.5005, 0.3338, 0.5599], ["Ga", 0.6662, 0.6665, 0.5597], ["Ga", 0.8322, 0.9996, 0.5599], ["Ga", 0.6664, 0.1673, 0.5601], ["Ga", 0.832, 0.4991, 0.5598], ["Ga", 0.0008, 0.8326, 0.5607], ["Ga", 0.0, 0.3341, 0.5598], ["N", 0.0, 0.5, 0.5459], ["N", 0.1667, 0.8333, 0.5459], ["N", 0.0, 0.0, 0.5459], ["N", 0.1667, 0.3333, 0.5459], ["N", 0.3333, 0.6667, 0.5459], ["N", 0.3333, 0.1667, 0.5459], ["N", 0.5, 0.5, 0.5459], ["N", 0.6667, 0.8333, 0.5459], ["N", 0.5, 0.0, 0.5459], ["N", 0.6667, 0.3333, 0.5459], ["N", 0.8333, 0.6667, 0.5459], ["N", 0.8333, 0.1667, 0.5459], ["Ga", 0.0, 0.5, 0.5028], ["Ga", 0.1667, 0.8333, 0.5028], ["Ga", 0.0, 0.0, 0.5028], ["Ga", 0.1667, 0.3333, 0.5028], ["Ga", 0.3333, 0.6667, 0.5028], ["Ga", 0.3333, 0.1667, 0.5028], ["Ga", 0.5, 0.5, 0.5028], ["Ga", 0.6667, 0.8333, 0.5028], ["Ga", 0.5, 0.0, 0.5028], ["Ga", 0.6667, 0.3333, 0.5028], ["Ga", 0.8333, 0.6667, 0.5028], ["Ga", 0.8333, 0.1667, 0.5028], ["N", 0.1667, 0.6667, 0.4887], ["N", 0.3333, 1.0, 0.4887], ["N", 0.1667, 0.1667, 0.4887], ["N", 0.3333, 0.5, 0.4887], ["N", 0.5, 0.8333, 0.4887], ["N", 0.5, 0.3333, 0.4887], ["N", 0.6667, 0.6667, 0.4887], ["N", 0.8333, 1.0, 0.4887], ["N", 0.6667, 0.1667, 0.4887], ["N", 0.8333, 0.5, 0.4887], ["N", 0.0, 0.8333, 0.4887], ["N", 1.0, 0.3333, 0.4887], ["Ga", 0.1667, 0.6667, 0.4457], ["Ga", 0.3333, 1.0, 0.4457], ["Ga", 0.1667, 0.1667, 0.4457], ["Ga", 0.3333, 0.5, 0.4457], ["Ga", 0.5, 0.8333, 0.4457], ["Ga", 0.5, 0.3333, 0.4457], ["Ga", 0.6667, 0.6667, 0.4457], ["Ga", 0.8333, 1.0, 0.4457], ["Ga", 0.6667, 0.1667, 0.4457], ["Ga", 0.8333, 0.5, 0.4457], ["Ga", 0.0, 0.8333, 0.4457], ["Ga", 1.0, 0.3333, 0.4457], ["N", 0.0, 0.5, 0.4316], ["N", 0.1667, 0.8333, 0.4316], ["N", 0.0, 0.0, 0.4316], ["N", 0.1667, 0.3333, 0.4316], ["N", 0.3333, 0.6667, 0.4316], ["N", 0.3333, 0.1667, 0.4316], ["N", 0.5, 0.5, 0.4316], ["N", 0.6667, 0.8333, 0.4316], ["N", 0.5, 0.0, 0.4316], ["N", 0.6667, 0.3333, 0.4316], ["N", 0.8333, 0.6667, 0.4316], ["N", 0.8333, 0.1667, 0.4316], ["Ga", 0.0, 0.5, 0.3886], ["Ga", 0.1667, 0.8333, 0.3886], ["Ga", 0.0, 0.0, 0.3886], ["Ga", 0.1667, 0.3333, 0.3886], ["Ga", 0.3333, 0.6667, 0.3886], ["Ga", 0.3333, 0.1667, 0.3886], ["Ga", 0.5, 0.5, 0.3886], ["Ga", 0.6667, 0.8333, 0.3886], ["Ga", 0.5, 0.0, 0.3886], ["Ga", 0.6667, 0.3333, 0.3886], ["Ga", 0.8333, 0.6667, 0.3886], ["Ga", 0.8333, 0.1667, 0.3886], ["N", 0.1667, 0.6667, 0.3745], ["N", 0.3333, 1.0, 0.3745], ["N", 0.1667, 0.1667, 0.3745], ["N", 0.3333, 0.5, 0.3745], ["N", 0.5, 0.8333, 0.3745], ["N", 0.5, 0.3333, 0.3745], ["N", 0.6667, 0.6667, 0.3745], ["N", 0.8333, 1.0, 0.3745], ["N", 0.6667, 0.1667, 0.3745], ["N", 0.8333, 0.5, 0.3745], ["N", 0.0, 0.8333, 0.3745], ["N", 1.0, 0.3333, 0.3745], ["H", 0.3333, 1.0, 0.3521], ["H", 0.1667, 0.1667, 0.3521], ["H", 0.3333, 0.5, 0.3521], ["H", 0.5, 0.8333, 0.3521], ["H", 0.6667, 0.6667, 0.3521], ["H", 0.6667, 0.1667, 0.3521], ["H", 0.8333, 0.5, 0.3521], ["H", 0.0, 0.8333, 0.3521], ["H", 1.0, 0.3333, 0.3521], ["Ga", 0.994, 0.4975, 0.9995], ["Ga", 0.1593, 0.8287, 0.9999], ["Ga", 0.9966, 0.9995, 0.0004], ["Ga", 0.1607, 0.3326, 0.0001], ["Ga", 0.3262, 0.6644, 0.001], ["Ga", 0.3282, 0.1681, 0.9998], ["Ga", 0.491, 0.4982, 0.0003], ["Ga", 0.666, 0.8328, 0.0005], ["Ga", 0.4954, 0.9946, 0.9974], ["Ga", 0.6598, 0.3408, 0.0004], ["Ga", 0.829, 0.6662, 0.9996], ["Ga", 0.8296, 0.1646, 0.0002], ["N", 0.16, 0.664, 0.0146], ["N", 0.3299, 0.9988, 0.0119], ["N", 0.162, 0.1671, 0.0143], ["N", 0.3254, 0.4983, 0.015], ["N", 0.4965, 0.8309, 0.0137], ["N", 0.4903, 0.3314, 0.0155], ["N", 0.6606, 0.663, 0.0137], ["N", 0.8316, 0.0009, 0.015], ["N", 0.6602, 0.1678, 0.0114], ["N", 0.8316, 0.5014, 0.0142], ["N", 0.9971, 0.8342, 0.0147], ["N", 0.9944, 0.3322, 0.0143], ["Ga", 0.1655, 0.6661, 0.0571], ["Ga", 0.3331, 0.9999, 0.056], ["Ga", 0.1663, 0.1669, 0.057], ["Ga", 0.3324, 0.4995, 0.0573], ["Ga", 0.4997, 0.8331, 0.0567], ["Ga", 0.4985, 0.3331, 0.0575], ["Ga", 0.666, 0.666, 0.0568], ["Ga", 0.8337, 0.0003, 0.0574], ["Ga", 0.6656, 0.1667, 0.056], ["Ga", 0.8338, 0.5007, 0.0569], ["Ga", 0.9998, 0.8336, 0.0571], ["Ga", 0.9997, 0.3335, 0.057], ["N", 0.0, 0.5, 0.0712], ["N", 0.1667, 0.8333, 0.0712], ["N", 0.0, 0.0, 0.0712], ["N", 0.1667, 0.3333, 0.0712], ["N", 0.3333, 0.6667, 0.0712], ["N", 0.3333, 0.1667, 0.0712], ["N", 0.5, 0.5, 0.0712], ["N", 0.6667, 0.8333, 0.0712], ["N", 0.5, 0.0, 0.0712], ["N", 0.6667, 0.3333, 0.0712], ["N", 0.8333, 0.6667, 0.0712], ["N", 0.8333, 0.1667, 0.0712], ["Ga", 0.0, 0.5, 0.1142], ["Ga", 0.1667, 0.8333, 0.1142], ["Ga", 0.0, 0.0, 0.1142], ["Ga", 0.1667, 0.3333, 0.1142], ["Ga", 0.3333, 0.6667, 0.1142], ["Ga", 0.3333, 0.1667, 0.1142], ["Ga", 0.5, 0.5, 0.1142], ["Ga", 0.6667, 0.8333, 0.1142], ["Ga", 0.5, 0.0, 0.1142], ["Ga", 0.6667, 0.3333, 0.1142], ["Ga", 0.8333, 0.6667, 0.1142], ["Ga", 0.8333, 0.1667, 0.1142], ["N", 0.1667, 0.6667, 0.1283], ["N", 0.3333, 1.0, 0.1283], ["N", 0.1667, 0.1667, 0.1283], ["N", 0.3333, 0.5, 0.1283], ["N", 0.5, 0.8333, 0.1283], ["N", 0.5, 0.3333, 0.1283], ["N", 0.6667, 0.6667, 0.1283], ["N", 0.8333, 1.0, 0.1283], ["N", 0.6667, 0.1667, 0.1283], ["N", 0.8333, 0.5, 0.1283], ["N", 0.0, 0.8333, 0.1283], ["N", 1.0, 0.3333, 0.1283], ["Ga", 0.1667, 0.6667, 0.1714], ["Ga", 0.3333, 1.0, 0.1714], ["Ga", 0.1667, 0.1667, 0.1714], ["Ga", 0.3333, 0.5, 0.1714], ["Ga", 0.5, 0.8333, 0.1714], ["Ga", 0.5, 0.3333, 0.1714], ["Ga", 0.6667, 0.6667, 0.1714], ["Ga", 0.8333, 1.0, 0.1714], ["Ga", 0.6667, 0.1667, 0.1714], ["Ga", 0.8333, 0.5, 0.1714], ["Ga", 0.0, 0.8333, 0.1714], ["Ga", 1.0, 0.3333, 0.1714], ["N", 0.0, 0.5, 0.1854], ["N", 0.1667, 0.8333, 0.1854], ["N", 0.0, 0.0, 0.1854], ["N", 0.1667, 0.3333, 0.1854], ["N", 0.3333, 0.6667, 0.1854], ["N", 0.3333, 0.1667, 0.1854], ["N", 0.5, 0.5, 0.1854], ["N", 0.6667, 0.8333, 0.1854], ["N", 0.5, 0.0, 0.1854], ["N", 0.6667, 0.3333, 0.1854], ["N", 0.8333, 0.6667, 0.1854], ["N", 0.8333, 0.1667, 0.1854], ["Ga", 0.0, 0.5, 0.2285], ["Ga", 0.1667, 0.8333, 0.2285], ["Ga", 0.0, 0.0, 0.2285], ["Ga", 0.1667, 0.3333, 0.2285], ["Ga", 0.3333, 0.6667, 0.2285], ["Ga", 0.3333, 0.1667, 0.2285], ["Ga", 0.5, 0.5, 0.2285], ["Ga", 0.6667, 0.8333, 0.2285], ["Ga", 0.5, 0.0, 0.2285], ["Ga", 0.6667, 0.3333, 0.2285], ["Ga", 0.8333, 0.6667, 0.2285], ["Ga", 0.8333, 0.1667, 0.2285], ["N", 0.1667, 0.6667, 0.2426], ["N", 0.3333, 1.0, 0.2426], ["N", 0.1667, 0.1667, 0.2426], ["N", 0.3333, 0.5, 0.2426], ["N", 0.5, 0.8333, 0.2426], ["N", 0.5, 0.3333, 0.2426], ["N", 0.6667, 0.6667, 0.2426], ["N", 0.8333, 1.0, 0.2426], ["N", 0.6667, 0.1667, 0.2426], ["N", 0.8333, 0.5, 0.2426], ["N", 0.0, 0.8333, 0.2426], ["N", 1.0, 0.3333, 0.2426], ["H", 0.3333, 1.0, 0.265], ["H", 0.1667, 0.1667, 0.265], ["H", 0.3333, 0.5, 0.265], ["H", 0.5, 0.8333, 0.265], ["H", 0.6667, 0.6667, 0.265], ["H", 0.6667, 0.1667, 0.265], ["H", 0.8333, 0.5, 0.265], ["H", 0.0, 0.8333, 0.265], ["H", 1.0, 0.3333, 0.265], ["Ti", 0.1734, 0.154, 0.9351], ["Ti", 0.2996, 0.7572, 0.741], ["O", 0.8569, 0.7095, 0.9608], ["Ti", 0.2645, 0.9531, 0.6975], ["O", 0.4341, 0.1136, 0.7983], ["O", 0.3896, 0.898, 0.7668], ["O", 0.3481, 0.6622, 0.6564], ["O", 0.4887, 0.9555, 0.9575], ["O", 0.1697, 0.8334, 0.7281], ["O", 0.0583, 0.2301, 0.8056], ["O", 0.488, 0.4932, 0.6573], ["O", 0.7385, 0.0537, 0.8038], ["O", 0.3849, 0.8482, 0.7058], ["O", 0.6431, 0.7964, 0.6573], ["O", 0.8512, 0.0584, 0.8542], ["O", 0.3756, 0.654, 0.754], ["Ti", 0.8164, 0.9794, 0.9338], ["O", 0.8876, 0.3376, 0.7157], ["O", 0.8438, 0.2665, 0.9037], ["O", 0.1302, 0.2874, 0.8644], ["Ti", 0.4023, 0.1355, 0.8367], ["O", 0.5734, 0.3223, 0.757], ["O", 0.1403, 0.4906, 0.9162], ["Ti", 0.2983, 0.513, 0.9367], ["Ti", 0.9746, 0.3209, 0.9371], ["O", 0.842, 0.1957, 0.6559], ["O", 0.4273, 0.1402, 0.71], ["O", 0.5393, 0.8041, 0.8077], ["O", 0.4965, 0.039, 0.8976], ["O", 0.0202, 0.0132, 0.9591], ["Ti", 0.5503, 0.6364, 0.8881], ["O", 0.4411, 0.6767, 0.913], ["Ti", 0.3083, 0.9835, 0.8913], ["O", 0.3335, 0.1886, 0.6567], ["O", 0.9446, 0.4992, 0.6556], ["Ti", 0.7872, 0.9124, 0.7313], ["O", 0.3017, 0.9554, 0.8519], ["O", 0.7714, 0.4276, 0.8782], ["O", 0.7711, 0.7706, 0.71], ["O", 0.7438, 0.0098, 0.705], ["O", 0.1927, 0.4992, 0.7058], ["Ti", 0.4905, 0.8165, 0.6759], ["O", 0.9077, 0.3269, 0.8428], ["O", 0.9837, 0.4744, 0.9582], ["O", 0.3481, 0.4772, 0.7986], ["O", 0.3102, 0.2408, 0.8267], ["Ti", 0.2374, 0.2921, 0.7943], ["O", 0.6469, 0.7769, 0.8622], ["Ti", 0.7731, 0.3975, 0.8399], ["O", 0.1078, 0.5957, 0.7503], ["Ti", 0.9491, 0.2109, 0.8754], ["O", 0.7987, 0.5553, 0.8221], ["O", 0.2872, 0.6398, 0.9606], ["O", 0.6265, 0.6162, 0.7763], ["O", 0.0054, 0.6867, 0.9123], ["Ti", 0.6607, 0.2491, 0.8928], ["O", 0.7875, 0.6351, 0.6562], ["O", 0.7069, 0.8658, 0.9618], ["Ti", 0.3023, 0.3129, 0.8708], ["Ti", 0.7968, 0.6662, 0.7916], ["Ti", 0.723, 0.8933, 0.8316], ["O", 0.9988, 0.1652, 0.914], ["O", 0.9373, 0.779, 0.7657], ["Ti", 0.4806, 0.6453, 0.7837], ["O", 0.1322, 0.7921, 0.9599], ["O", 0.8524, 0.167, 0.9595], ["O", 0.0242, 0.0449, 0.6538], ["O", 0.6123, 0.5493, 0.9123], ["O", 0.2017, 0.8804, 0.662], ["O", 0.3035, 0.335, 0.9133], ["O", 0.5132, 0.9606, 0.6548], ["O", 0.4344, 0.4922, 0.8644], ["O", 0.6207, 0.1239, 0.7558], ["Ti", 0.8703, 0.1878, 0.6932], ["O", 0.1944, 0.3497, 0.6549], ["Ti", 0.5805, 0.964, 0.7776], ["O", 0.1468, 0.3331, 0.9584], ["O", 0.1625, 0.0553, 0.7053], ["Ti", 0.4485, 0.1501, 0.7583], ["Ti", 0.3248, 0.4924, 0.6833], ["O", 0.6371, 0.8686, 0.7552], ["Ti", 0.7554, 0.3309, 0.764], ["O", 0.043, 0.2072, 0.7023], ["Ti", 0.4814, 0.3072, 0.6862], ["Ti", 0.1625, 0.1764, 0.6738], ["Ti", 0.4873, 0.8894, 0.9223], ["Ti", 0.1279, 0.6631, 0.9323], ["O", 0.9572, 0.0317, 0.7481], ["O", 0.8375, 0.5223, 0.7637], ["O", 0.8103, 0.8204, 0.8129], ["Ti", 0.5228, 0.4035, 0.9379], ["O", 0.3321, 0.3375, 0.7007], ["O", 0.1691, 0.0051, 0.9149], ["O", 0.6405, 0.3307, 0.6593], ["O", 0.741, 0.298, 0.802], ["O", 0.3507, 0.1734, 0.8765], ["O", 0.5922, 0.2282, 0.8508], ["Ti", 0.6424, 0.6458, 0.6833], ["Ti", 0.9853, 0.6744, 0.7425], ["O", 0.6409, 0.4191, 0.9659], ["O", 0.8662, 0.8667, 0.9138], ["Ti", 0.1306, 0.1552, 0.7365], ["O", 0.3242, 0.2007, 0.9592], ["O", 0.4393, 0.4953, 0.9606], ["Ti", 0.9773, 0.8179, 0.9345], ["O", 0.1592, 0.3271, 0.7527], ["O", 0.6712, 0.9592, 0.9113], ["O", 0.9144, 0.6155, 0.7073], ["O", 0.4884, 0.6498, 0.6997], ["O", 0.5612, 0.2792, 0.9175], ["Ti", 0.8126, 0.5026, 0.6769], ["O", 0.2676, 0.1744, 0.7639], ["Ti", 0.068, 0.417, 0.7367], ["O", 0.6297, 0.4759, 0.7001], ["O", 0.2852, 0.8131, 0.9104], ["O", 0.9269, 0.3179, 0.7697], ["Ti", 0.8945, 0.2338, 0.8069]]}, "structure_after_r2scan": {"lattice_angstrom": [[9.567, 5.524, 0.0], [-9.567, 5.524, 0.0], [0.0, 0.0, 45.47]], "sites_fractional": [["Ga", 0.9961, 0.4983, 0.6172], ["Ga", 0.1727, 0.8384, 0.6215], ["Ga", 0.0013, 0.0009, 0.6154], ["Ga", 0.1704, 0.335, 0.615], ["Ga", 0.3337, 0.6643, 0.6154], ["Ga", 0.3371, 0.1684, 0.616], ["Ga", 0.5001, 0.4989, 0.6166], ["Ga", 0.6664, 0.8299, 0.6168], ["Ga", 0.5035, 0.9967, 0.6167], ["Ga", 0.6644, 0.3305, 0.6177], ["Ga", 0.8313, 0.6638, 0.6156], ["Ga", 0.8357, 0.1677, 0.6189], ["N", 0.1658, 0.6687, 0.605], ["N", 0.3364, 0.9998, 0.6039], ["N", 0.1699, 0.1673, 0.6017], ["N", 0.3356, 0.5005, 0.6015], ["N", 0.5009, 0.8301, 0.6018], ["N", 0.5018, 0.3337, 0.6024], ["N", 0.6667, 0.6656, 0.6021], ["N", 0.8323, 0.9995, 0.6036], ["N", 0.6689, 0.1664, 0.6039], ["N", 0.8297, 0.4967, 0.6021], ["N", 0.0035, 0.832, 0.6046], ["N", 0.0015, 0.334, 0.6034], ["Ga", 0.1662, 0.6675, 0.5609], ["Ga", 0.3334, 0.9995, 0.5606], ["Ga", 0.1676, 0.1671, 0.5594], ["Ga", 0.3341, 0.5003, 0.5593], ["Ga", 0.5004, 0.833, 0.5596], ["Ga", 0.5007, 0.3337, 0.5598], ["Ga", 0.6664, 0.6666, 0.5597], ["Ga", 0.8326, 0.0001, 0.5603], ["Ga", 0.6672, 0.167, 0.5606], ["Ga", 0.8323, 0.4991, 0.5598], ["Ga", 0.0012, 0.8329, 0.5607], ["Ga", 0.9998, 0.3333, 0.5603], ["N", 0.0, 0.5, 0.5459], ["N", 0.1667, 0.8333, 0.5459], ["N", 0.0, 0.0, 0.5459], ["N", 0.1667, 0.3333, 0.5459], ["N", 0.3333, 0.6667, 0.5459], ["N", 0.3333, 0.1667, 0.5459], ["N", 0.5, 0.5, 0.5459], ["N", 0.6667, 0.8333, 0.5459], ["N", 0.5, 0.0, 0.5459], ["N", 0.6667, 0.3333, 0.5459], ["N", 0.8333, 0.6667, 0.5459], ["N", 0.8333, 0.1667, 0.5459], ["Ga", 0.0, 0.5, 0.5028], ["Ga", 0.1667, 0.8333, 0.5028], ["Ga", 0.0, 0.0, 0.5028], ["Ga", 0.1667, 0.3333, 0.5028], ["Ga", 0.3333, 0.6667, 0.5028], ["Ga", 0.3333, 0.1667, 0.5028], ["Ga", 0.5, 0.5, 0.5028], ["Ga", 0.6667, 0.8333, 0.5028], ["Ga", 0.5, 0.0, 0.5028], ["Ga", 0.6667, 0.3333, 0.5028], ["Ga", 0.8333, 0.6667, 0.5028], ["Ga", 0.8333, 0.1667, 0.5028], ["N", 0.1667, 0.6667, 0.4887], ["N", 0.3333, 1.0, 0.4887], ["N", 0.1667, 0.1667, 0.4887], ["N", 0.3333, 0.5, 0.4887], ["N", 0.5, 0.8333, 0.4887], ["N", 0.5, 0.3333, 0.4887], ["N", 0.6667, 0.6667, 0.4887], ["N", 0.8333, 1.0, 0.4887], ["N", 0.6667, 0.1667, 0.4887], ["N", 0.8333, 0.5, 0.4887], ["N", 0.0, 0.8333, 0.4887], ["N", 1.0, 0.3333, 0.4887], ["Ga", 0.1667, 0.6667, 0.4457], ["Ga", 0.3333, 1.0, 0.4457], ["Ga", 0.1667, 0.1667, 0.4457], ["Ga", 0.3333, 0.5, 0.4457], ["Ga", 0.5, 0.8333, 0.4457], ["Ga", 0.5, 0.3333, 0.4457], ["Ga", 0.6667, 0.6667, 0.4457], ["Ga", 0.8333, 1.0, 0.4457], ["Ga", 0.6667, 0.1667, 0.4457], ["Ga", 0.8333, 0.5, 0.4457], ["Ga", 0.0, 0.8333, 0.4457], ["Ga", 1.0, 0.3333, 0.4457], ["N", 0.0, 0.5, 0.4316], ["N", 0.1667, 0.8333, 0.4316], ["N", 0.0, 0.0, 0.4316], ["N", 0.1667, 0.3333, 0.4316], ["N", 0.3333, 0.6667, 0.4316], ["N", 0.3333, 0.1667, 0.4316], ["N", 0.5, 0.5, 0.4316], ["N", 0.6667, 0.8333, 0.4316], ["N", 0.5, 0.0, 0.4316], ["N", 0.6667, 0.3333, 0.4316], ["N", 0.8333, 0.6667, 0.4316], ["N", 0.8333, 0.1667, 0.4316], ["Ga", 0.0, 0.5, 0.3886], ["Ga", 0.1667, 0.8333, 0.3886], ["Ga", 0.0, 0.0, 0.3886], ["Ga", 0.1667, 0.3333, 0.3886], ["Ga", 0.3333, 0.6667, 0.3886], ["Ga", 0.3333, 0.1667, 0.3886], ["Ga", 0.5, 0.5, 0.3886], ["Ga", 0.6667, 0.8333, 0.3886], ["Ga", 0.5, 0.0, 0.3886], ["Ga", 0.6667, 0.3333, 0.3886], ["Ga", 0.8333, 0.6667, 0.3886], ["Ga", 0.8333, 0.1667, 0.3886], ["N", 0.1667, 0.6667, 0.3745], ["N", 0.3333, 1.0, 0.3745], ["N", 0.1667, 0.1667, 0.3745], ["N", 0.3333, 0.5, 0.3745], ["N", 0.5, 0.8333, 0.3745], ["N", 0.5, 0.3333, 0.3745], ["N", 0.6667, 0.6667, 0.3745], ["N", 0.8333, 1.0, 0.3745], ["N", 0.6667, 0.1667, 0.3745], ["N", 0.8333, 0.5, 0.3745], ["N", 0.0, 0.8333, 0.3745], ["N", 1.0, 0.3333, 0.3745], ["H", 0.3333, 1.0, 0.3521], ["H", 0.1667, 0.1667, 0.3521], ["H", 0.3333, 0.5, 0.3521], ["H", 0.5, 0.8333, 0.3521], ["H", 0.6667, 0.6667, 0.3521], ["H", 0.6667, 0.1667, 0.3521], ["H", 0.8333, 0.5, 0.3521], ["H", 0.0, 0.8333, 0.3521], ["H", 1.0, 0.3333, 0.3521], ["Ga", 0.9982, 0.4987, 0.9999], ["Ga", 0.163, 0.8299, 0.9998], ["Ga", 0.0017, 0.001, 0.0005], ["Ga", 0.1658, 0.3348, 0.0003], ["Ga", 0.3308, 0.6661, 0.0013], ["Ga", 0.3328, 0.1702, 0.9998], ["Ga", 0.4967, 0.4993, 0.0001], ["Ga", 0.6705, 0.8351, 0.0005], ["Ga", 0.4995, 0.9966, 0.9977], ["Ga", 0.663, 0.3423, 0.001], ["Ga", 0.8321, 0.6668, 0.9996], ["Ga", 0.8347, 0.1665, 0.0001], ["N", 0.1641, 0.6653, 0.0145], ["N", 0.3334, 0.0001, 0.0119], ["N", 0.1665, 0.1688, 0.0142], ["N", 0.3304, 0.5003, 0.0149], ["N", 0.5007, 0.8329, 0.0137], ["N", 0.4935, 0.3326, 0.0159], ["N", 0.6648, 0.6651, 0.0137], ["N", 0.8362, 0.0026, 0.015], ["N", 0.6649, 0.1696, 0.0114], ["N", 0.8356, 0.5027, 0.0143], ["N", 0.0006, 0.835, 0.0146], ["N", 0.9991, 0.3337, 0.0144], ["Ga", 0.1659, 0.6663, 0.0572], ["Ga", 0.3335, 0.0002, 0.0561], ["Ga", 0.1668, 0.1672, 0.057], ["Ga", 0.3329, 0.4997, 0.0573], ["Ga", 0.5003, 0.8333, 0.0568], ["Ga", 0.4986, 0.3333, 0.0578], ["Ga", 0.6664, 0.6662, 0.0567], ["Ga", 0.8343, 0.0005, 0.0573], ["Ga", 0.6662, 0.167, 0.0561], ["Ga", 0.8343, 0.501, 0.0571], ["Ga", 0.0001, 0.8336, 0.057], ["Ga", 0.0003, 0.3336, 0.0571], ["N", 0.0, 0.5, 0.0712], ["N", 0.1667, 0.8333, 0.0712], ["N", 0.0, 0.0, 0.0712], ["N", 0.1667, 0.3333, 0.0712], ["N", 0.3333, 0.6667, 0.0712], ["N", 0.3333, 0.1667, 0.0712], ["N", 0.5, 0.5, 0.0712], ["N", 0.6667, 0.8333, 0.0712], ["N", 0.5, 0.0, 0.0712], ["N", 0.6667, 0.3333, 0.0712], ["N", 0.8333, 0.6667, 0.0712], ["N", 0.8333, 0.1667, 0.0712], ["Ga", 0.0, 0.5, 0.1142], ["Ga", 0.1667, 0.8333, 0.1142], ["Ga", 0.0, 0.0, 0.1142], ["Ga", 0.1667, 0.3333, 0.1142], ["Ga", 0.3333, 0.6667, 0.1142], ["Ga", 0.3333, 0.1667, 0.1142], ["Ga", 0.5, 0.5, 0.1142], ["Ga", 0.6667, 0.8333, 0.1142], ["Ga", 0.5, 0.0, 0.1142], ["Ga", 0.6667, 0.3333, 0.1142], ["Ga", 0.8333, 0.6667, 0.1142], ["Ga", 0.8333, 0.1667, 0.1142], ["N", 0.1667, 0.6667, 0.1283], ["N", 0.3333, 1.0, 0.1283], ["N", 0.1667, 0.1667, 0.1283], ["N", 0.3333, 0.5, 0.1283], ["N", 0.5, 0.8333, 0.1283], ["N", 0.5, 0.3333, 0.1283], ["N", 0.6667, 0.6667, 0.1283], ["N", 0.8333, 1.0, 0.1283], ["N", 0.6667, 0.1667, 0.1283], ["N", 0.8333, 0.5, 0.1283], ["N", 0.0, 0.8333, 0.1283], ["N", 1.0, 0.3333, 0.1283], ["Ga", 0.1667, 0.6667, 0.1714], ["Ga", 0.3333, 1.0, 0.1714], ["Ga", 0.1667, 0.1667, 0.1714], ["Ga", 0.3333, 0.5, 0.1714], ["Ga", 0.5, 0.8333, 0.1714], ["Ga", 0.5, 0.3333, 0.1714], ["Ga", 0.6667, 0.6667, 0.1714], ["Ga", 0.8333, 1.0, 0.1714], ["Ga", 0.6667, 0.1667, 0.1714], ["Ga", 0.8333, 0.5, 0.1714], ["Ga", 0.0, 0.8333, 0.1714], ["Ga", 1.0, 0.3333, 0.1714], ["N", 0.0, 0.5, 0.1854], ["N", 0.1667, 0.8333, 0.1854], ["N", 0.0, 0.0, 0.1854], ["N", 0.1667, 0.3333, 0.1854], ["N", 0.3333, 0.6667, 0.1854], ["N", 0.3333, 0.1667, 0.1854], ["N", 0.5, 0.5, 0.1854], ["N", 0.6667, 0.8333, 0.1854], ["N", 0.5, 0.0, 0.1854], ["N", 0.6667, 0.3333, 0.1854], ["N", 0.8333, 0.6667, 0.1854], ["N", 0.8333, 0.1667, 0.1854], ["Ga", 0.0, 0.5, 0.2285], ["Ga", 0.1667, 0.8333, 0.2285], ["Ga", 0.0, 0.0, 0.2285], ["Ga", 0.1667, 0.3333, 0.2285], ["Ga", 0.3333, 0.6667, 0.2285], ["Ga", 0.3333, 0.1667, 0.2285], ["Ga", 0.5, 0.5, 0.2285], ["Ga", 0.6667, 0.8333, 0.2285], ["Ga", 0.5, 0.0, 0.2285], ["Ga", 0.6667, 0.3333, 0.2285], ["Ga", 0.8333, 0.6667, 0.2285], ["Ga", 0.8333, 0.1667, 0.2285], ["N", 0.1667, 0.6667, 0.2426], ["N", 0.3333, 1.0, 0.2426], ["N", 0.1667, 0.1667, 0.2426], ["N", 0.3333, 0.5, 0.2426], ["N", 0.5, 0.8333, 0.2426], ["N", 0.5, 0.3333, 0.2426], ["N", 0.6667, 0.6667, 0.2426], ["N", 0.8333, 1.0, 0.2426], ["N", 0.6667, 0.1667, 0.2426], ["N", 0.8333, 0.5, 0.2426], ["N", 0.0, 0.8333, 0.2426], ["N", 1.0, 0.3333, 0.2426], ["H", 0.3333, 1.0, 0.265], ["H", 0.1667, 0.1667, 0.265], ["H", 0.3333, 0.5, 0.265], ["H", 0.5, 0.8333, 0.265], ["H", 0.6667, 0.6667, 0.265], ["H", 0.6667, 0.1667, 0.265], ["H", 0.8333, 0.5, 0.265], ["H", 0.0, 0.8333, 0.265], ["H", 1.0, 0.3333, 0.265], ["Ti", 0.1839, 0.1572, 0.9346], ["Ti", 0.3163, 0.762, 0.7422], ["O", 0.863, 0.7093, 0.9607], ["Ti", 0.276, 0.9516, 0.6973], ["O", 0.4647, 0.1272, 0.7982], ["O", 0.4211, 0.9122, 0.7657], ["O", 0.3488, 0.6549, 0.6562], ["O", 0.4991, 0.9599, 0.9577], ["O", 0.182, 0.8351, 0.7292], ["O", 0.0822, 0.2249, 0.8073], ["O", 0.4954, 0.494, 0.6571], ["O", 0.7646, 0.0498, 0.8035], ["O", 0.3939, 0.8434, 0.7063], ["O", 0.6473, 0.7977, 0.6574], ["O", 0.8745, 0.0576, 0.8539], ["O", 0.3959, 0.6621, 0.7559], ["Ti", 0.8265, 0.9846, 0.9342], ["O", 0.9056, 0.3297, 0.7218], ["O", 0.8606, 0.2661, 0.904], ["O", 0.1489, 0.2859, 0.8655], ["Ti", 0.4256, 0.1424, 0.8367], ["O", 0.6147, 0.3222, 0.7547], ["O", 0.1516, 0.496, 0.9166], ["Ti", 0.3138, 0.5204, 0.9371], ["Ti", 0.9908, 0.3283, 0.9377], ["O", 0.8487, 0.1817, 0.659], ["O", 0.4449, 0.1388, 0.7104], ["O", 0.5592, 0.8049, 0.8088], ["O", 0.5089, 0.0443, 0.8982], ["O", 0.0338, 0.0144, 0.9595], ["Ti", 0.5645, 0.6398, 0.8887], ["O", 0.4556, 0.682, 0.9133], ["Ti", 0.3237, 0.9916, 0.891], ["O", 0.3433, 0.1844, 0.6571], ["O", 0.9468, 0.4906, 0.6559], ["Ti", 0.829, 0.8982, 0.7356], ["O", 0.318, 0.9644, 0.8514], ["O", 0.7885, 0.4283, 0.8782], ["O", 0.7885, 0.7698, 0.7071], ["O", 0.789, 0.0121, 0.7118], ["O", 0.2079, 0.4967, 0.7067], ["Ti", 0.4897, 0.8077, 0.6753], ["O", 0.9273, 0.3231, 0.8445], ["O", 0.9928, 0.476, 0.9587], ["O", 0.3575, 0.483, 0.8014], ["O", 0.3361, 0.2492, 0.8279], ["Ti", 0.2589, 0.2957, 0.7946], ["O", 0.6711, 0.7798, 0.8629], ["Ti", 0.789, 0.3921, 0.8398], ["O", 0.1284, 0.6026, 0.7509], ["Ti", 0.9671, 0.2098, 0.876], ["O", 0.799, 0.5439, 0.8224], ["O", 0.2982, 0.6452, 0.9606], ["O", 0.6262, 0.5907, 0.7787], ["O", 0.0171, 0.6917, 0.9124], ["Ti", 0.6811, 0.2521, 0.8937], ["O", 0.7965, 0.6356, 0.6559], ["O", 0.7148, 0.8689, 0.9618], ["Ti", 0.3238, 0.3175, 0.8704], ["Ti", 0.8005, 0.6515, 0.7907], ["Ti", 0.747, 0.8905, 0.8316], ["O", 0.0156, 0.168, 0.9148], ["O", 0.9118, 0.7708, 0.7584], ["Ti", 0.4943, 0.6426, 0.7856], ["O", 0.1413, 0.7966, 0.9597], ["O", 0.8659, 0.1702, 0.9597], ["O", 0.0315, 0.0362, 0.6546], ["O", 0.6169, 0.5452, 0.9126], ["O", 0.2063, 0.8735, 0.6624], ["O", 0.3179, 0.3347, 0.9135], ["O", 0.5116, 0.9562, 0.6556], ["O", 0.4465, 0.5, 0.8645], ["O", 0.6561, 0.1239, 0.757], ["Ti", 0.8896, 0.1828, 0.6966], ["O", 0.2025, 0.3439, 0.6551], ["Ti", 0.611, 0.9568, 0.7773], ["O", 0.1588, 0.3387, 0.9586], ["O", 0.1803, 0.0539, 0.7052], ["Ti", 0.487, 0.1477, 0.7583], ["Ti", 0.3333, 0.4867, 0.683], ["O", 0.6716, 0.8568, 0.7574], ["Ti", 0.792, 0.3338, 0.7635], ["O", 0.0656, 0.209, 0.7034], ["Ti", 0.492, 0.3031, 0.6867], ["Ti", 0.1707, 0.1699, 0.6738], ["Ti", 0.4998, 0.8947, 0.9226], ["Ti", 0.1415, 0.6692, 0.9318], ["O", 0.998, 0.0391, 0.7505], ["O", 0.8711, 0.5313, 0.7676], ["O", 0.8282, 0.8111, 0.8125], ["Ti", 0.5258, 0.396, 0.9381], ["O", 0.344, 0.3341, 0.7013], ["O", 0.1851, 0.0139, 0.9142], ["O", 0.6476, 0.3295, 0.6591], ["O", 0.7692, 0.296, 0.8019], ["O", 0.384, 0.1857, 0.8776], ["O", 0.6149, 0.2249, 0.851], ["Ti", 0.6512, 0.6491, 0.6829], ["Ti", 0.995, 0.6762, 0.7416], ["O", 0.6423, 0.4263, 0.9675], ["O", 0.8775, 0.8722, 0.9145], ["Ti", 0.1655, 0.1646, 0.7372], ["O", 0.3382, 0.2078, 0.9594], ["O", 0.4476, 0.4999, 0.9604], ["Ti", 0.9853, 0.8191, 0.9351], ["O", 0.1893, 0.3345, 0.7544], ["O", 0.6843, 0.9678, 0.9111], ["O", 0.9197, 0.5979, 0.7083], ["O", 0.496, 0.6481, 0.6997], ["O", 0.5922, 0.2857, 0.9207], ["Ti", 0.8147, 0.4999, 0.6761], ["O", 0.2975, 0.1845, 0.7651], ["Ti", 0.0929, 0.4224, 0.7394], ["O", 0.6369, 0.4751, 0.6998], ["O", 0.2991, 0.8195, 0.9106], ["O", 0.9681, 0.3327, 0.7738], ["Ti", 0.9187, 0.2321, 0.8089]]}, "definitions": "The barrier for holes is the channel's valence edge less the insulator's, and that for electrons is the insulator's conduction edge less the channel's. By our own rule, the glass's valence edge passes over one filled level for every 20 anions, which in oxides usually puts it 0.2 to 0.7 eV under the highest, and with nitrogen can put it further. Its conduction edge passes over up to as many empty levels that are spread over fewer than ten atoms.", "notes_on_the_results": {"known_limit": "Against 12 measured cases on GaN and SiC, ten of this method's conduction edges were within about 0.8 eV, as often high as low. MgO's was about 3 eV too low, and that of an oxide of Al and Ti 1.5 eV too high. So a change in the barrier for electrons between insulators was no better than predicting none. "}, "run_times": ["r²SCAN and HSE06 on the channel's crystal (4 atoms): 11 s on 16 vCPUs (Intel Xeon).", "melt, quench and vibrations of the glass with PET-MAD, 6 runs (105 atoms): 1,273 to 3,228 s each on 4 vCPUs (AMD EPYC, Intel Xeon).", "r²SCAN relaxation of the glass in the DFT code, 6 runs (105 atoms): 143 to 1,404 s each on 16 vCPUs (AMD EPYC, Intel Xeon).", "levels of the glass in the DFT code, once with HSE06 and twice with dielectric-dependent PBE0, 6 runs (105 atoms): 282 to 732 s each on 16 vCPUs (AMD EPYC).", "melt and quench of the insulator on the channel with PET-MAD, 10 runs (285 atoms): 638 to 1,809 s each on 16 vCPUs (AMD EPYC, Intel Xeon).", "r²SCAN relaxation of the stack in the DFT code, 10 runs (375 atoms): 425 to 1,626 s each on 16 vCPUs (AMD EPYC, Intel Xeon)."]}